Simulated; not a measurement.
{"formula": "ScB2", "space_group": "P6/mmm", "property": "relaxed structure and ground state", "method": {"name": "rev-vdW-DF2", "program": "VASP 6.6.1", "in_general": "The crystal is relaxed with density functional theory in VASP, a plane-wave PAW code, using rev-vdW-DF2, a nonlocal van der Waals functional, with spin. DFT starts from a learned potential's guess (PET-MAD or PET-OMat) where that lies near the starting structure, and from the starting structure too where the guess goes far. A few collinear magnetic orders are tried wherever a moment survives, and the relaxation keeps the starting symmetry unless such an order lowers it. All this is at 0 K, for perfectly ordered crystals, without zero-point energy, spin–orbit coupling or a Hubbard U. VASP gives the energies, forces and stresses, and our own optimiser moves the atoms and the cell, with the stress corrected for the finite cutoff."}, "structure": {"cell": {"a": 3.135, "c": 3.507}, "sites": [["Sc", "1a", 0, 0, 0], ["B", "2d", "1/3", "2/3", 0.5]], "relaxed_in": "rev-vdW-DF2", "starting_structure": "a measured one from the Crystallography Open Database", "before_relaxation": {"space_group": "P6/mmm", "cell": {"a": 3.15, "c": 3.52}, "sites": [["Sc", "1a", 0, 0, 0], ["B", "2d", "1/3", "2/3", 0.5]]}}, "values": {"volume_Å3_per_atom": 9.95, "density_g_per_cm3": 3.7, "formation_energy_eV_per_atom": -0.892, "band_gap_eV": 0.0, "magnetic_order": "none"}, "measured": ["Measured at an unlisted temperature: a = 3.150 Å and c = 3.520 Å (Inorganic Materials (USSR) 3, 1304, 1967; COD 1510831). The relaxed volume is 1.3% smaller."], "notes_on_the_results": {"notes": ["Relaxed ScB₂: space group P6/mmm, 3 atoms in the primitive cell, 9.95 Å³ per atom, 3.70 g/cm³", "Neighbours: Sc has 12 B at 2.52 Å and 8 Sc (6 at 3.13 and 2 at 3.51 Å). B has 3 B at 1.81 Å and 6 Sc at 2.52 Å.", "Formation energy: −0.892 eV per atom, from hcp Sc (space group P6_3/mmc) and α-rhombohedral B (space group R-3m).", "Magnetism: no moments. No lower state came from starting with parallel spins.", "Band gap (rev-vdW-DF2): none, so it is a metal. The density of states at the Fermi level, averaged over about 0.1 eV, is 0.32 per eV per atom."]}, "run_times": {"this_calculation": ["VASP, rev-vdW-DF2 single point, 3 runs (3 atoms, light settings): from 10 s (900 k-points) to 27 s (180 k-points, spin-polarised) on 16 vCPUs (AMD EPYC), summing to 53 s.", "The learned potential PET-OMat, finite-difference Hessian to precondition DFT's relaxation, 2 runs (3 atoms): 9 to 11 s each on 4 vCPUs (AMD EPYC).", "VASP, rev-vdW-DF2 relaxation, 2 runs (3 atoms, 3 steps): 43 s (900 k-points) and 75 s (4,335 k-points) on 16 vCPUs (AMD EPYC).", "VASP, rev-vdW-DF2 single point with band energies (3 atoms, 1,617 k-points, bands at 288 k-points): 25 s on 16 vCPUs (AMD EPYC).", "Together these used 54 vCPU-minutes."]}}